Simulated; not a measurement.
{"formula": "NaCoF3", "space_group": "Pnma", "property": "electric field gradients and quadrupole couplings", "method": {"name": "r²SCAN+U (U = 2.3 eV on Co)", "program": "dft", "known_error": "In our tests on 74 crystals, none a known magnet or with a U, 83 quadrupole couplings lay typically 10% from the measured ones, but small ones can be far off, and in four salts with nearly degenerate d orbitals Fe's Mössbauer splittings were mostly 1.6 to 3 times too large."}, "notes": ["The gradients are for atoms at rest. Vzz is the tensor's principal value of largest size. A coupling is the size of eQVzz/h, for the isotope's tabulated quadrupole moment Q (Stone, IAEA, INDC(NDS)-0833, 2021). A site's number counts its element's sites in the structure's order.", "The gradients are those of the magnetic state, whose order, uneven filling of the orbitals or slight distortion can give a site a gradient or an asymmetry that the structure's symmetry forbids. Where it makes a site's atoms differ, the largest is given. An NQR line leaves out the hyperfine field of that order, which would split it.", "The remaining notes are on the crystal's structure and ground state.", "In our tests on five chlorides and bromides, the gap in r²SCAN with a U was up to 1.5 eV too narrow. We have tested no fluoride, whose gap may be several eV too narrow.", "r²SCAN+U can choose the wrong magnetic order, or give one to a crystal that really has none."], "caution": "The crystal's structure or ground state is in some doubt; see the notes after the results.", "values": {"sites": {"Na": {"Vzz_1e21_V_per_m2": -0.69, "asymmetry": 0.47, "Vzz_axis": "at 68° to its shortest bond (to F)", "isotope": "23Na", "quadrupole_coupling_size_MHz": 1.75, "highest_NQR_line_MHz": 0.905}, "Co": {"Vzz_1e21_V_per_m2": 9.54, "asymmetry": 0.32, "isotope": "59Co", "quadrupole_coupling_size_MHz": 96.9, "highest_NQR_line_MHz": 20.5}, "F1": {"Vzz_1e21_V_per_m2": 7.6, "asymmetry": 0.36}, "F2": {"Vzz_1e21_V_per_m2": 7.6, "asymmetry": 0.11}}}, "structure": {"cell": {"a": 5.612, "b": 7.722, "c": 5.406}, "sites": [["Na", "4c", 0.0615, 0.25, 0.4858], ["Co", "4a", 0, 0, 0], ["F", "4c", 0.4549, 0.25, 0.6135], ["F", "8d", 0.1971, 0.5568, 0.6931]], "relaxed_in": "r²SCAN+U (U = 2.3 eV on Co)", "starting_structure": "a measured one from the Crystallography Open Database"}, "ground_state": {"method": "r²SCAN+U", "program": "dft", "energy_above_hull_meV_per_atom": 0, "magnetic_order": "antiferromagnetic"}, "notes_on_the_results": {"notes": ["The remaining notes are on the crystal's structure and ground state.", "The electrons with a U may settle in several states, and this is the lowest that a search found in this cell."]}, "run_times": {"this_property": ["r²SCAN+U single point with electric field gradients (20 atoms, 180 k-points, spin-polarised): 33 s on 16 vCPUs (AMD EPYC)."]}}